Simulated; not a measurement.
{"formula": "Hf7ZrO16", "space_group": "P1", "property": "point defect", "of": {"defect": "Al on Hf's site", "site": ["Hf", "1a", 0.5324, 0.0313, 0.5646]}, "method": {"name": "HSE06 supercell at one k-point, with the atoms held where r²SCAN left them after a search in PBEsol, and corrected for its size", "program": "VASP 6.6.1, with our DFT code for the band gap and the permittivities, and pydefect 0.10.1 for the correction", "known_error": "Only two deep acceptors' levels were checked, which were 0.06 and 0.13 eV deeper than measured."}, "notes": ["This Al has no valence electron left to give once the defect's charge is −1, so at +1 the further holes are on the host's atoms, some of which may have formed a new bond. Only the nearest neighbours are listed, so longer bonds may be left out.", "The remaining notes are on the crystal's structure and ground state.", "The gap in r²SCAN is typically 20 to 30% too narrow, by our tests."], "caution": "Some of these results are doubtful; see the notes after them.", "values": {"host_band_gap_eV": 5.91, "stable_charges": [1, -1], "transition_levels": [{"charges": "+1/-1", "above_valence_band_eV": 1.27, "below_conduction_band_eV": 4.63}]}, "structure": {"cell": {"a": 7.137, "b": 7.146, "c": 7.276, "alpha": 119.25, "beta": 119.16, "gamma": 90.33}, "sites": [["Hf", "1a", 0, 0, 0], ["Hf", "1a", 0.0167, 0.0165, 0.4999], ["Hf", "1a", 0.0326, 0.5323, 0.5653], ["Hf", "1a", 0.0493, 0.5493, 0.065], ["Hf", "1a", 0.4997, 0.4991, 0.0001], ["Hf", "1a", 0.5324, 0.0313, 0.5646], ["Hf", "1a", 0.5497, 0.0486, 0.0646], ["Zr", "1a", 0.5174, 0.5161, 0.5013], ["O", "1a", 0.0004, 0.8604, 0.6645], ["O", "1a", 0.1216, 0.3709, 0.7642], ["O", "1a", 0.1782, 0.928, 0.3012], ["O", "1a", 0.1861, 0.5481, 0.398], ["O", "1a", 0.3207, 0.1787, 0.1639], ["O", "1a", 0.3693, 0.7268, 0.8975], ["O", "1a", 0.389, 0.1384, 0.8005], ["O", "1a", 0.4096, 0.6602, 0.2634], ["O", "1a", 0.5011, 0.359, 0.6654], ["O", "1a", 0.6224, 0.8726, 0.7653], ["O", "1a", 0.6784, 0.4272, 0.2992], ["O", "1a", 0.6877, 0.0481, 0.3991], ["O", "1a", 0.8202, 0.6811, 0.1643], ["O", "1a", 0.8688, 0.2279, 0.8988], ["O", "1a", 0.8918, 0.6402, 0.802], ["O", "1a", 0.9104, 0.1598, 0.2646]], "relaxed_in": "r²SCAN", "starting_structure": "an ordered model of a disordered alloy, made by putting other elements into a structure from the Materials Project or the Crystallography Open Database and relaxing it with the learned potential PET-OMat"}, "ground_state": {"method": "r²SCAN", "program": "our DFT code", "energy_above_hull_meV_per_atom": 20, "magnetic_order": "none"}, "notes_on_the_results": {"notes": ["Charges from +1 to −1 were calculated, in a supercell of 96 atoms whose images lie 10.1 Å apart. There, at one mean-value k-point, away from Γ, VASP relaxed ten defect structures with PBEsol, and then, with r²SCAN, the best at each charge that the defect held. A relaxation stops, often at its first step in the second functional, once it is predicted to gain under 4 meV more in the first or 8 meV in the second, and that gain is counted. One that runs out of steps may have up to 50 meV left. The size correction (after Kumagai and Oba) uses a static permittivity of 20 to 24 by axis. Of three sites it is on the one that is lowest at a charge of −1, by 0.01 and 0.03 eV in PBEsol. Its other charges were started only there, and on another site its levels may differ. Of the seven sites that Hf has, only three were calculated.", "VASP then ran HSE06 on three of the defect's structures and on the perfect cell, with the atoms held. Those are the states that were stable in r²SCAN or might become so, and the hybrid hasn't tested any other charge. The valence-band top is the perfect cell's highest level, moved by r²SCAN's step from its k-point to the true top, and the gap of 5.9 eV is HSE06's by our DFT code. These values leave out spin–orbit coupling, which narrows the ground state's gap by 0.04 eV.", "As the Fermi level rises through the gap, the defect's charge goes from +1 to −1. (+1/−1) lies 1.27 eV above the valence-band top and 4.63 eV below the conduction-band bottom. It takes more than one electron at once (negative U), and there the charge 0 lies 0.34 eV higher.", "Counting from the valence-band top, the study from r²SCAN's energies, in the same gap, has (+1/−1) at 1.13 eV.", "At a charge of −1, it has 6 O at 1.90 to 2.15 Å, where Hf had 7 O at 2.03 to 2.24 Å. At a charge of +1, it has 6 O at 1.83 to 2.26 Å, where Hf had 7 O at 2.03 to 2.24 Å, and lies 0.4 Å off the site, and one O atom has moved 1.0 Å off its site.", "At a charge of +1, HSE06 leaves a force of 1.1 eV/Å, net of any in the perfect cell, on an atom, so that state might gain up to some tenths of an eV by relaxing.", "HSE06 often makes so wide a gap too narrow, by a few tenths of an eV or, in the widest, by over 2 eV, so levels may lie further from one edge or both than is given, and one just inside the true gap may be missed."]}, "run_times": {"this_property": ["Our DFT code, r²SCAN single point (24 atoms, 48 k-points): 9 s on 16 vCPUs (AMD EPYC).", "Our DFT code, HSE06 single point with band energies (24 atoms, 3×3×3 k-mesh, bands at 3 k-points): 2.9 min on 16 vCPUs (AMD EPYC).", "Our DFT code, r²SCAN single point with band energies (24 atoms, 4×4×4 k-mesh, bands at 4 k-points): 17 s on 16 vCPUs (AMD EPYC).", "Our DFT code, r²SCAN DFPT Γ-point phonons, permittivity and Born charges with their ground state (24 atoms, 48 k-points, 48-point k-mesh for the density and further k-points of its own for the field's response): 2.4 min on 16 vCPUs (AMD EPYC).", "pydefect, finite-size charge corrections, 11 runs: 2 s each on 4 vCPUs, summing to 22 s.", "Its runs, timed or not, include those on the perfect crystal, and the semilocal search for the defect's structures."]}}